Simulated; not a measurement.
{"formula": "TlCr5Se8", "space_group": "Cm", "property": "relaxed structure and ground state", "method": {"name": "optB86b-vdW", "program": "VASP 6.6.1", "in_general": "The crystal is relaxed with density functional theory in VASP, a plane-wave PAW code, using optB86b-vdW, a nonlocal van der Waals functional, with spin. DFT starts from a learned potential's guess (PET-MAD or PET-OMat) where that lies near the starting structure, and from the starting structure too where the guess goes far. A few collinear magnetic orders are tried wherever a moment survives, and the relaxation keeps the starting symmetry unless such an order lowers it. All this is at 0 K, for perfectly ordered crystals, without zero-point energy, spin–orbit coupling or a Hubbard U. VASP gives the energies, forces and stresses, and our own optimiser moves the atoms and the cell, with the stress corrected for the finite cutoff.", "caveats": ["Spin–orbit coupling, which is left out, may narrow or close this gap. In our tests on 202 insulators with thallium, pooled over methods from PBE and r²SCAN to hybrids and G₀W₀, it took 0.15 eV off the gap in the median, and up to 1.0.", "This functional's exchange is a GGA's, which makes a magnetic insulator's gap far too narrow, or closes it. In our test rev-vdW-DF2 gave NiCl₂ 1.0 eV, where HSE06 gave 4.2."]}, "notes": ["This functional's exchange is a GGA's, which makes a magnetic insulator's gap far too narrow, or closes it. In our test rev-vdW-DF2 gave NiCl₂ 1.0 eV, where HSE06 gave 4.2."], "structure": {"cell": {"a": 18.571, "b": 3.632, "c": 8.764, "beta": 104.73}, "sites": [["Tl", "2a", 0, 0, 0], ["Cr", "2a", 0.1532, 0, 0.4863], ["Cr", "2a", 0.1992, 0, 0.8305], ["Cr", "2a", 0.4871, 0, 0.4958], ["Cr", "2a", 0.7864, 0, 0.1578], ["Cr", "2a", 0.8397, 0, 0.508], ["Se", "2a", 0.0644, 0, 0.6571], ["Se", "2a", 0.2546, 0, 0.3376], ["Se", "2a", 0.3268, 0, 0.0033], ["Se", "2a", 0.4062, 0, 0.6805], ["Se", "2a", 0.5798, 0, 0.3261], ["Se", "2a", 0.6581, 0, 0.9854], ["Se", "2a", 0.7365, 0, 0.657], ["Se", "2a", 0.9214, 0, 0.321]], "relaxed_in": "optB86b-vdW", "starting_structure": "a measured one from the Crystallography Open Database", "before_relaxation": {"space_group": "C2/m", "cell": {"a": 18.699, "b": 3.594, "c": 8.942, "beta": 104.7}, "sites": [["Tl", "2a", 0, 0, 0], ["Cr", "2d", 0, 0.5, 0.5], ["Cr", "4i", 0.1571, 0, 0.4819], ["Cr", "4i", 0.2046, 0, 0.8336], ["Se", "4i", 0.0738, 0, 0.6613], ["Se", "4i", 0.2604, 0, 0.3425], ["Se", "4i", 0.3319, 0, 0.007], ["Se", "4i", 0.415, 0, 0.6789]]}}, "values": {"volume_Å3_per_atom": 20.42, "density_g_per_cm3": 6.37, "formation_energy_eV_per_atom": -0.528, "band_gap_eV": 0.35, "least_direct_gap_eV": 0.54, "magnetic_order": "ferrimagnetic", "net_spin_moment_μB_per_formula_unit": 3.0, "largest_atomic_spin_moment_μB": 2.68}, "measured": ["Measured at an unlisted temperature, in space group C2/m: a = 18.699 Å, b = 3.594 Å, c = 8.942 Å and β = 104.70° (Klepp and Boller, Journal of Solid State Chemistry 48, 388, 1983; COD 1536714). The relaxed volume is 1.6% smaller. The relaxed crystal is less symmetric than the measured one: its cell's shape differs by strains of up to 1.6%, and its atoms are displaced by up to 0.13 Å."], "notes_on_the_results": {"notes": ["Relaxed TlCr₅Se₈: space group Cm, 14 atoms in the primitive cell, 20.42 Å³ per atom, 6.37 g/cm³", "The crystal began in space group C2/m with 14 atoms in the primitive cell, and lost some of that symmetry.", "Neighbours: Tl has 10 Se at 3.39 to 3.70 Å and 2 Tl at 3.63 Å. Cr1, Cr2, Cr4 and Cr5 have 6 Se at 2.47 to 2.61 Å and 1 Cr at 2.92 to 2.98 Å [CrSe₆ octahedron, angles 83 to 96°]. Cr3 has 6 Se at 2.47 to 2.55 Å [CrSe₆ octahedron, angles 86 to 97°]. Se1 and Se8 have 4 Cr at 2.49 to 2.58 Å and 1 Tl at 3.48 to 3.51 Å. Se2 and Se7 have 5 Cr at 2.55 to 2.61 Å. Se3, Se4, Se5 and Se6 have 3 Cr at 2.47 to 2.55 Å and 2 Tl at 3.39 to 3.70 Å.", "Formation energy: −0.528 eV per atom, from hcp Tl (space group P6_3/mmc), antiferromagnetic bcc Cr (space group Im-3m) and trigonal Se (space group P3_121).", "Magnetism: undecided, since the runs disagree on how the lowest states rank. One has a net moment of 9.0 μB per formula unit, and the results here are for another, which is ferrimagnetic, with a net moment of 3.00 μB per formula unit (μ₀M = 0.122 T). Spins are opposed in all of the Cr1–Cr2 pairs at 2.92 Å and in all of the Cr4–Cr5 pairs at 2.98 Å. The moments within atomic spheres, whose radii are about 0.4 of each atom's shortest bond and so grow with it, are Cr3 2.61, Cr1 2.68, Cr5 −2.56, Cr2 −2.56, Cr4 2.60, Se1 −0.06, Se3 −0.04, Se6 0.04, Se4 0.03, Se5 −0.10 μB.", "No state is clearly lower than this one, of those found from 33 collinear starts. On the structure relaxed from parallel spins, rougher runs with fewer k-points give the states these energies in meV per Cr, by the share of Cr–Cr pairs that are opposed: all at 3.11 Å, 2/3 at 3.52 Å, none at 4.60 Å, none at 4.63 Å and all at 4.79 Å, −1.9; none at 3.11 Å, 2/3 at 3.52 Å, all at 4.60 Å, none at 4.63 Å and none at 4.79 Å, −1.8; half at 3.11 Å, 1/3 at 3.52 Å, none at 4.60 Å, half at 4.63 Å and half at 4.79 Å, −0.2; parallel, 0; this order (all at 3.11 Å, 2/3 at 3.52 Å, half at 4.60 Å, none at 4.63 Å and all at 4.79 Å), +0.3. With each relaxed and with the full k-points, this state lies 29 meV per Cr below parallel spins. The list leaves out further states, from +0.5 up. In the list, the states at −1.8 and 0 are metals.", "This order ends lower than in the list, after a relaxation that strains the crystal by up to 2.0% and shifts atoms by up to 0.16 Å.", "Band gap (optB86b-vdW): 0.35 eV, indirect, from a point near k = (0.6, 0, −0.33) to the zone-boundary point k = (0.5, 0.5, −0.5). Both edges belong to the minority spin. The least direct gap within one spin is 0.54 eV, at a point near k = (0.33, 0, −0.21). Spin–orbit coupling, which is left out, may narrow or close this gap. In our tests on 202 insulators with thallium, pooled over methods from PBE and r²SCAN to hybrids and G₀W₀, it took 0.15 eV off the gap in the median, and up to 1.0. Here k is in the reciprocal axes of the conventional cell."]}, "run_times": {"this_calculation": ["VASP, optB86b-vdW single point, 20 runs (14 atoms, light settings): from 87 s (25 k-points, spin-polarised) to 5.7 min (192 k-points, spin-polarised) on 16 vCPUs, summing to 69 min.", "VASP, optB86b-vdW single point, 22 runs (spin-polarised, light settings): from 3.0 min (28 atoms, 54 k-points) to 93 min (56 atoms, 48 k-points) on 32 vCPUs, summing to 4.3 h.", "The learned potential PET-OMat, finite-difference Hessian to precondition DFT's relaxation, 16 runs: from 7 s (14 atoms) to 15 s (28 atoms) on 4 vCPUs (AMD EPYC), summing to 2.9 min.", "VASP, optB86b-vdW relaxation, 7 runs (14 atoms, spin-polarised): from 9.0 min (80 k-points, 3 steps) to 87 min (40 k-points, 14 steps) on 16 vCPUs (AMD EPYC), summing to 3.4 h.", "VASP, optB86b-vdW relaxation, 9 runs (28 atoms, spin-polarised): from 21 min (45 k-points, 3 steps) to 91 min (18 k-points, 9 steps) on 32 vCPUs, summing to 6.0 h.", "VASP, optB86b-vdW single point with band energies (14 atoms, 192 k-points, bands at 205 k-points, spin-polarised): 30 min on 16 vCPUs (AMD EPYC).", "Together these used 412 vCPU-hours."]}}